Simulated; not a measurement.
{"formula": "Ge3P4", "space_group": "P-43m", "property": "dielectric response", "method": {"name": "r²SCAN perturbation theory, at 0 K", "program": "dft", "known_error": "In our tests against measurements, in r²SCAN, electronic permittivities of main-group and closed-shell compounds were typically 4% too high (65 crystals), and static ones under 20 were 4% off (85, mostly measured at room temperature)."}, "notes": ["In our tests on crystals that have gaps under 1.5 eV and no Pb or Bi, the electronic permittivity was up to 40% off.", "The indices and the reflectance, at normal incidence, hold well below the gap and above the vibrations, and the polarisability is by Clausius and Mossotti's relation.", "Tensors have x along a and y in the plane of a and b, and a Born tensor is that of the atom at its site's listed position, with a row for each direction of the field.", "The listed frequencies are harmonic, at Γ and transverse, with each degenerate set given once. Stability away from Γ wasn't calculated.", "The static permittivity is for a cell that keeps its shape, so it leaves out any part from a piezoelectric strain."], "caution": "Some of these results are doubtful; see the notes after them.", "structure": {"cell": {"a": 5.226}, "sites": [["Ge", "3c", 0, 0.5, 0.5], ["P", "4e", 0.2228, 0.2228, 0.2228]], "relaxed_in": "r²SCAN", "starting_structure": "a calculated one from the Alexandria database"}, "values": {"static_permittivity": 15.6, "electronic_permittivity": 14.1, "ionic_permittivity": 1.58, "refractive_index": 3.75, "principal_refractive_indices": [3.749, 3.749, 3.749], "birefringence": 0.0, "reflectance_below_the_gap": 0.335, "electronic_polarisability_Å3_per_formula_unit": 27.7, "static_permittivity_tensor": [[15.6, 0, 0], [0, 15.6, 0], [0, 0, 15.6]], "electronic_permittivity_tensor": [[14.1, 0, 0], [0, 14.1, 0], [0, 0, 14.1]], "born_charges_e": [{"site": "Ge", "mean": 2.02, "tensor": [[2.43, 0, 0], [0, 1.81, 0], [0, 0, 1.81]]}, {"site": "P", "mean": -1.51, "tensor": [[-1.51, 0.34, 0.34], [0.34, -1.51, 0.34], [0.34, 0.34, -1.51]]}], "infrared_active_frequencies_cm-1": [156, 291, 371], "permittivity_that_each_adds": [0.38, 0.08, 1.13], "other_optical_frequencies_cm-1": [107, 302, 342, 353], "highest_polar_longitudinal_frequency_cm-1": 386}, "ground_state": {"method": "r²SCAN", "program": "dft", "energy_above_hull_meV_per_atom": 45, "magnetic_order": "none"}, "notes_on_the_results": {"notes": ["The k-mesh may be coarse for the vibrations. It wasn't refined further, since a small error in their forces would change the static permittivity by under 4%.", "The least direct gap is only 0.45 eV in r²SCAN, whose gaps are usually too narrow, so the electronic permittivity and the figures that grow with it may be too large. In our tests r²SCAN's ε∞ was 7% above measurement in GaAs, but 29% in Cu₂O, whose band edge has d states.", "Of the 1.58 that the ions add to the mean permittivity, 1.13 comes from the vibration at 371 cm⁻¹ (kinetic energy 63% P and 37% Ge) and 0.38 from that at 156 cm⁻¹ (55% Ge and 45% P). The polar vibrations' mean frequency, weighted by what each adds and taken over inverse squares, is 254 cm⁻¹.", "The lowest optical vibration's kinetic energy is 73% Ge and 27% P, and the highest one's 63% P and 37% Ge.", "The remaining notes are on the crystal's structure and ground state.", "In r²SCAN, a gap as narrow as this crystal's is often half the real one, or less."]}, "run_times": {"this_property": ["r²SCAN DFPT Γ-point phonons, permittivity and Born charges with their ground state (7 atoms, 256 k-points, 14×14×14 k-mesh for the density and further k-points of its own for the field's response): 61 s on 4 vCPUs (AMD EPYC 9R45)."]}}